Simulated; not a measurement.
{"formula": "CsGdHgS3", "space_group": "Cmcm", "property": "electric field gradients and quadrupole couplings", "method": {"name": "r²SCAN+rVV10", "program": "dft", "known_error": "These runs use the DFT code's usual PAW data, as the ground state did."}, "notes": ["The gradients are for atoms at rest. Vzz is the tensor's principal value of largest size. A coupling is the size of eQVzz/h, for the isotope's tabulated quadrupole moment Q (Stone, IAEA, INDC(NDS)-0833, 2021). A site's number counts its element's sites in the structure's order.", "Spin–orbit coupling is left out, which can move the gradients at and beside Gd and Hg. In our tests it moved some heavy elements' by next to nothing, and Bi's in Bi₂Se₃ by over half.", "The gradient at Gd is less sure than the known error says: in our tests on three metals, Gd's was 0.4 to 1.6 times the measured one.", "We haven't compared a gradient at Hg with measurement, so the known error doesn't cover it.", "The gradients are those of the magnetic state, whose order, uneven filling of the orbitals or slight distortion can give a site a gradient or an asymmetry that the structure's symmetry forbids. Where it makes a site's atoms differ, the largest is given. An NQR line leaves out the hyperfine field of that order, which would split it.", "The remaining notes are on the crystal's structure and ground state.", "The gap in r²SCAN+rVV10 is typically 20 to 30% too narrow, by our tests.", "r²SCAN+rVV10 can choose the wrong magnetic order, or give one to a crystal that really has none."], "values": {"sites": {"Cs": {"Vzz_1e21_V_per_m2": 6.65, "asymmetry": 0.01, "isotope": "133Cs", "quadrupole_coupling_size_MHz": 0.552, "highest_NQR_line_MHz": 0.118}, "Gd": {"Vzz_1e21_V_per_m2": 6.96, "asymmetry": 0.51, "isotope": "155Gd", "quadrupole_coupling_size_MHz": 214, "highest_NQR_line_MHz": 111}, "Hg": {"Vzz_1e21_V_per_m2": -25.5, "asymmetry": 0.17, "Vzz_axis": "along c", "isotope": "201Hg", "quadrupole_coupling_size_MHz": 239, "highest_NQR_line_MHz": 120}, "S1": {"Vzz_1e21_V_per_m2": -5.87, "asymmetry": 0.71, "isotope": "33S", "quadrupole_coupling_size_MHz": 9.85, "highest_NQR_line_MHz": 5.32}, "S2": {"Vzz_1e21_V_per_m2": 12.3, "asymmetry": 0.08, "isotope": "33S", "quadrupole_coupling_size_MHz": 20.6, "highest_NQR_line_MHz": 10.3}}}, "structure": {"cell": {"a": 4.145, "b": 15.344, "c": 10.726}, "sites": [["Cs", "4c", 0, 0.2629, 0.25], ["Gd", "4a", 0, 0, 0], ["Hg", "4c", 0, 0.5533, 0.25], ["S", "4c", 0, 0.9454, 0.25], ["S", "8f", 0, 0.3799, 0.541]], "relaxed_in": "r²SCAN+rVV10", "starting_structure": "a calculated one, made by putting other elements into a structure from the Materials Project or the Crystallography Open Database and relaxing it with the learned potential PET-OMat"}, "ground_state": {"method": "r²SCAN+rVV10", "program": "dft", "energy_above_hull_meV_per_atom": 1, "magnetic_order": "antiferromagnetic"}, "run_times": {"this_property": ["r²SCAN+rVV10 single point with electric field gradients (24 atoms, 72 k-points, spin-polarised): 2.2 min on 16 vCPUs (Intel Xeon)."]}}